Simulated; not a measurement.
{"formula": "HfFeRhIn", "space_group": "F-43m", "property": "magnetic moments under pressure", "method": {"name": "r²SCAN, from cells of slightly less and more volume with the shape and atoms relaxed, at 0 K", "program": "dft", "known_error": "In our tests of r²SCAN on three strongly magnetic metals, the net moment's fall with pressure was within 12% of the measured one in two of them, but three times too small in YFe₂, and in 29 crystals whose d ln m/d ln V was 1 or more, another meta-GGA found no magnetic order in half, and typically differed by a factor of two in the rest."}, "notes": ["The values leave out spin–orbit coupling.", "The remaining notes are on the crystal's structure and ground state.", "r²SCAN puts the magnetic metals Cr, Fe and Co too low in energy beside many of their compounds, so one that has been made can seem unstable, most of all where that element is among its competing phases.", "A non-collinear magnetic order, of which none was calculated, may be lower.", "r²SCAN can give a metal moments that are too large, or that the real one lacks, and can choose the wrong order."], "caution": "Some of these results are doubtful; see the notes after them.", "structure": {"cell": {"a": 6.399}, "sites": [["Hf", "4a", 0, 0, 0], ["Fe", "4c", 0.25, 0.25, 0.25], ["Rh", "4d", 0.75, 0.75, 0.75], ["In", "4b", 0.5, 0.5, 0.5]], "relaxed_in": "r²SCAN", "starting_structure": "a calculated one from the Open Quantum Materials Database"}, "values": {"hydrostatic_bulk_modulus_GPa": 152}, "ground_state": {"method": "r²SCAN", "program": "dft", "energy_above_hull_meV_per_atom": 122, "magnetic_order": "antiferromagnetic"}, "notes_on_the_results": {"notes": ["With 2% less and more volume (steps of 0.02 in ln V), and the shape and atoms relaxed, in the same magnetic order, the pressure changes by +3.18 and −2.92 GPa, which is a bulk modulus of 152 GPa.", "The integral of the spin density's size, which is 0.80 μB per atom, changes by −2.53% when squeezed and by +2.30% when stretched, so d ln m/d ln V is 1.21.", "Its elastic constants didn't settle whether the structure is mechanically stable, and these results are for it with its symmetry kept.", "The remaining notes are on the crystal's structure and ground state.", "In its magnetic order, a distortion strains the crystal by up to 1.2%, which is averaged out in the structure that is given."]}, "run_times": {"this_property": ["r²SCAN relaxation in a fixed cell, 5 runs (8 atoms, 640 k-points, spin-polarised, 1 step): 31 to 57 s each on 16 vCPUs, summing to 3.6 min."]}}